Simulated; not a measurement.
{"formula": "Mn4Nb2O9", "space_group": "P-3c1", "property": "the electronic and static permittivities, Born charges and optical vibrations at Γ", "method": {"name": "the dielectric response, starting from the crystal as relaxed in r²SCAN+D3", "program": "our DFT code", "run_in": "r²SCAN+D3, with HSE06's ε∞", "as_run": ["Our DFT code calculated the vibrations at Γ and the Born charges in r²SCAN+D3, from the forces and the Berry phases with atoms moved, for the relaxed crystal, in its magnetic order. Perturbation theory here doesn't take that functional with spin, so the electronic permittivity is HSE06's, on the same structure. In our tests HSE06's electronic permittivity was 5% below the measured one in MnO, and 7 to 25% below PBEsol+U's in four oxides."], "by_quantity": ["birefringence: HSE06, on the structure from r²SCAN+D3, of the electrons alone, at long wavelengths; in size", "electronic permittivity: HSE06, on the structure from r²SCAN+D3", "refractive index: HSE06, on the structure from r²SCAN+D3, of the electrons alone, at long wavelengths"], "in_general": "Perturbation theory gives the electronic permittivity and, except in most magnets, the Born charges. Where it can't take the ground state's functional, another stands in. Harmonic vibrations give the ions' part. Against measurements, r²SCAN's electronic permittivity was typically 5% off (HSE06's 2%), at worst 31% high or 66% low, and the top frequency 3%. Across 120 crystals, r²SCAN's static permittivity was typically 4% off below 20, and 21% above. Our DFT code gives the electrons' response and force constants. A repeat uses VASP. Our own scripts take slopes where runs give only forces or Berry phases, impose symmetry and sum rules, find the modes, and apply Gonze and Lee's formulas."}, "notes": ["Our DFT code calculated the vibrations at Γ and the Born charges in r²SCAN+D3, from the forces and the Berry phases with atoms moved, for the relaxed crystal, in its magnetic order. Perturbation theory here doesn't take that functional with spin, so the electronic permittivity is HSE06's, on the same structure. In our tests HSE06's electronic permittivity was 5% below the measured one in MnO, and 7 to 25% below PBEsol+U's in four oxides."], "caution": "Some of these results are doubtful; see the notes after them.", "values": {"electronic_permittivity": "4.69 (in HSE06, on the structure from r²SCAN+D3)", "static_permittivity": 18.9, "refractive_index": "2.166 (in HSE06, on the structure from r²SCAN+D3)", "birefringence": "0.093 (in HSE06, on the structure from r²SCAN+D3)", "lowest_optical_vibration_at_Γ_in_cm⁻¹": "64 (in r²SCAN+D3)", "highest_vibration_at_Γ_without_the_longitudinal_shift_in_cm⁻¹": "738 (in r²SCAN+D3)", "highest_vibration_at_Γ_with_the_longitudinal_shift_in_cm⁻¹": 754}, "structure": {"cell": {"a": 5.307, "c": 14.226}, "sites": [["Mn", "4d", "1/3", "2/3", 0.0164], ["Mn", "4d", "1/3", "2/3", 0.2968], ["Nb", "4c", 0, 0, 0.1405], ["O", "6f", 0.2782, 0, 0.25], ["O", "12g", 0.0226, 0.3356, 0.9154]], "relaxed_in": "r²SCAN+D3", "starting_structure": "a measured one from the Crystallography Open Database"}, "notes_on_the_results": {"notes": ["Electronic permittivity ε∞, with the ions held: 4.83 in the plane of a and b and 4.42 along c, with a mean of 4.69. Well below the gap and above the vibrations, the mean gives a refractive index of 2.166, and the birefringence is 0.093, with the lower index for a field along c.", "Born charges in e, as means over directions: Mn1 +2.70, Mn2 +2.42 (principal values +1.84, +2.71 and +2.71), Nb +5.78, O1 −2.48 (principal values −3.10, −2.69 and −1.65), O2 −2.39 (principal values −4.03, −1.78 and −1.37).", "Static permittivity, with the ions free and the cell held: 17.6 in the plane of a and b and 21.4 along c, with a mean of 18.9. Of the 14.2 that the ions add to the mean, 2.77 comes from the vibration at 252 cm⁻¹ (kinetic energy 71% O and 28% Nb), 2.29 from that at 232 cm⁻¹ (56% Mn and 41% O) and 1.46 from that at 120 cm⁻¹ (68% Mn, 20% Nb and 12% O). The lowest vibration that adds 0.1 or more is at 64 cm⁻¹ (41% Mn, 35% Nb and 24% O), and adds 0.32. The polar vibrations' mean frequency, weighted by what each adds and taken over inverse squares, is 198 cm⁻¹.", "Optical vibrations at Γ, without the longitudinal shift, run from 64 to 738 cm⁻¹, and number 87. The lowest one's kinetic energy is 41% Mn, 35% Nb and 24% O, and the highest one's 95% O. With the field that a long polar wave brings, the highest frequency in any direction is 754 cm⁻¹, and that vibration's kinetic energy is 78% O and 19% Nb.", "For comparison, the crystal was relaxed again and calculated wholly in PBEsol, with a U of 3.9 eV on Mn, without dispersion forces. Its volume there is 1.0% larger. That gives a mean electronic permittivity of 5.26 and a static one of 19.0, with the lowest vibration at 66 cm⁻¹."], "on_the_method": {"caveats": ["D3's coefficients change steeply with this crystal's size, which may have given it a false cell, energy, modulus or magnetic order."]}}, "run_times": {"this_calculation": ["Our DFT code, r²SCAN+D3 finite-difference Γ-point phonons with their ground state (30 atoms, 50 k-points, spin-polarised): 11 min on 16 vCPUs (AMD EPYC).", "Our DFT code, r²SCAN+D3 single point with Berry-phase polarisation, 16 runs (30 atoms, 72 k-points, spin-polarised): 67 s to 6.2 min each on 16 vCPUs, summing to 49 min.", "Our DFT code, HSE06 single point (30 atoms, 36 k-points, spin-polarised): 3.5 min on 16 vCPUs (AMD EPYC).", "Our DFT code, HSE06 DFPT permittivity and Born charges with their ground state (30 atoms, 36 k-points, spin-polarised): 23 min on 32 vCPUs (Intel Xeon).", "Our DFT code, PBEsol+U single point (30 atoms, 36 k-points, spin-polarised): 13 s on 4 vCPUs (AMD EPYC).", "Our DFT code, PBEsol+U single point (30 atoms, 144 k-points, spin-polarised): 13 s on 16 vCPUs (AMD EPYC).", "Our DFT code, PBEsol+U relaxation (30 atoms, 36 k-points, spin-polarised, 7 steps): 12 s on 16 vCPUs (AMD EPYC).", "Our DFT code, PBEsol+U single point with band energies, 2 runs (30 atoms, 144 k-points, spin-polarised): 15 s (bands at 4 k-points) and 29 s (bands at 48 k-points) on 16 vCPUs (AMD EPYC).", "Our DFT code, PBEsol+U DFPT Γ-point phonons, permittivity and Born charges with their ground state (30 atoms, 50 k-points, 72-point k-mesh for the field's response in a reduced basis, spin-polarised): 29 min on 16 vCPUs (AMD EPYC).", "Together these used 37 vCPU-hours."]}}